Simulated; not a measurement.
{"formula": "HgBeS2", "space_group": "I-42d", "property": "point defect", "of": {"defect": "N on S's site"}, "method": {"name": "r²SCAN supercell at one k-point, searched from several starting structures in PBEsol, corrected for its size, and set against HSE06's band edges", "program": "VASP 6.6.1, with our DFT code for the band edges and the permittivity, and pydefect 0.10.1 for the correction", "known_error": "Twenty-four acceptors' levels were 0.26 eV from measured ones on average, and mostly too deep; formation energies were 0.5 eV off for Schottky and Frenkel pairs, nearly all in halides, and a like calculation of neutral oxygen vacancies was 0.8 eV off."}, "notes": ["Charges from +1 to −1 were calculated, in a supercell of 48 atoms whose images lie 10.1 Å apart. There, at one mean-value k-point, away from Γ, VASP relaxed ten defect structures with PBEsol, and then, with r²SCAN, the best at each charge that the defect held. A relaxation stops, often at its first step in the second functional, once it is predicted to gain under 4 meV more in the first or 8 meV in the second, and that gain is counted. One that runs out of steps may have up to 50 meV left. The size correction (after Kumagai and Oba) uses a static permittivity of 12.8 to 19.1 by axis.", "N₂ is taken as no richer than at 1000 K and 1 bar, and all else is at 0 K.", "The remaining notes are on the crystal's structure and ground state.", "The gap in r²SCAN is typically 20 to 30% too narrow, by our tests."], "caution": "Some of these results are doubtful; see the notes after them.", "values": {"host_band_gap_eV": 2.5, "stable_charges": [1, -1], "transition_levels": [{"charges": "+1/-1", "above_valence_band_eV": 0.61, "below_conduction_band_eV": 1.89}], "formation_energy_with_fermi_level_at_valence_band_top_eV": {"+1": 2.77, "-1": 3.98}, "formation_energy_with_fermi_level_in_mid_gap_eV": 2.74, "growth_for_these_energies": {"favours_the_defect": "most", "chemical_potentials_from_elements_at_0_K_eV": {"N": -1.03, "S": -0.48}, "in_equilibrium_with": ["the phases into which the crystal would decompose, in its place", "elemental Hg", "N₂ gas at 1000 K and 1 bar", "solid HgS from the Materials Project"]}}, "structure": {"cell": {"a": 5.481, "c": 10.228}, "sites": [["Hg", "4a", 0, 0, 0], ["Be", "4b", 0, 0, 0.5], ["S", "8d", 0.3182, 0.25, 0.125]], "relaxed_in": "r²SCAN", "starting_structure": "a calculated one from the Alexandria database"}, "ground_state": {"method": "r²SCAN", "program": "our DFT code", "energy_above_hull_meV_per_atom": 45, "magnetic_order": "none"}, "notes_on_the_results": {"notes": ["Aligned by the mean electrostatic potential, HSE06's valence-band top lies 0.40 eV below r²SCAN's, and its conduction-band bottom 0.18 eV above r²SCAN's, whose gap is 1.91 eV with the supercell's settings. These values leave out spin–orbit coupling, which hardly changes the ground state's gap. Unless it is said below, a deep level stays put while those edges move, so its depth changes by that edge's shift.", "The level (+1/−1) takes more than one electron at once (negative U), and there the charge 0 lies 0.16 eV higher with its hole self-trapped (and its self-interaction taken out).", "At a charge of −1, it has 2 Be at 1.66 Å and 2 Hg at 2.25 Å, where S had 2 Be at 2.12 Å and 2 Hg at 2.56 Å. At a charge of +1, it has 2 Be at 1.69 to 1.74 Å, 1 S at 1.80 Å and 1 Hg at 2.31 Å, where S had 2 Be at 2.12 Å and 2 Hg at 2.56 Å (of which 1 Hg is now 3.88 Å away), and lies 0.9 Å off the site, and one S atom has moved 0.8 Å towards the defect's site.", "These energies put the crystal 45 meV per atom above its competing phases of other formulas, so it is taken as level with them, which narrows the chemical potentials' range or fixes them.", "The following capture's numbers are only for information, and aren't settled, since one of its two states is never stable. At a charge of 0 the defect can capture an electron from the conduction-band bottom, which frees 2.04 eV. The atoms then move, by 13.6 amu^½ Å in mass-weighted distance, and give 1.10 eV to phonons, so the emission peaks at 0.95 eV. Of that relaxation, 0.18 eV is the correction for the cell's size, mostly for the ions' polarisation beyond it. The motion and its forces are only those within the cell. By the forces that set off that motion, the phonons' mean energy is 34 meV, and so the Huang–Rhys factor is 33. That makes the band 0.45 eV wide at half its height in the cold, and 0.60 eV at 300 K. The two states' parabolas cross 0.20 eV up, which is the classical barrier to capture without light. Any error in HSE06's gap passes into these energies. This capture is at the level (0/−1), 0.45 eV above the valence-band top and 2.04 eV below the conduction-band bottom. That isn't among the levels above, since the state at a charge of 0 misses being stable by 0.16 eV where it comes nearest. In that state the hole traps itself. 63% of its orbital is on one N. The N's 2 bonds to Be, of 1.66 Å, hardly change, and its 2 bonds to Hg, of 2.25 Å, change by between −0.07 and +1.19 Å. The N moves 0.47 Å relative to those neighbours.", "With the Fermi level at the valence-band top, the formation energy is 3.53 eV at a charge of 0. By these runs that charge is never stable.", "Only the nearest neighbours are listed, so longer bonds may be left out. HSE06 often makes so wide a gap too narrow, by a few tenths of an eV or, in the widest, by over 2 eV, so levels may lie further from one edge or both than is given, and one just inside the true gap may be missed. The edges' error also passes into the formation energies of charged states, and of those with a shallow or localised carrier."]}, "run_times": {"this_property": ["Our DFT code, r²SCAN single point (8 atoms, 75 k-points): 5 s on 4 vCPUs (Intel Xeon).", "Our DFT code, HSE06 single point with band energies (8 atoms, 75 k-points, bands at 1 k-point): 31 s on 16 vCPUs (Intel Xeon).", "Our DFT code, r²SCAN single point with band energies (8 atoms, 147 k-points, bands at 4 k-points): 4 s on 4 vCPUs (AMD EPYC 9R45).", "Our DFT code, r²SCAN DFPT Γ-point phonons, permittivity and Born charges with their ground state (8 atoms, 5×5×5 k-mesh, further k-points of its own for the field's response): 23 s on 16 vCPUs (AMD EPYC).", "Our DFT code, r²SCAN DFPT Γ-point phonons with their ground state (8 atoms, 432 k-points): 28 s on 16 vCPUs (AMD EPYC).", "pydefect, finite-size charge corrections, 18 runs: 1 to 3 s each on 4 vCPUs (AMD EPYC), summing to 31 s.", "Its runs, timed or not, include those on the perfect crystal, and any on an element, but not those behind its hull of competing phases."]}}